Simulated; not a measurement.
{"formula": "Co2Ni5Rh5", "space_group": "C2/m", "property": "Bader charges", "method": {"name": "r²SCAN, with Bader's analysis of the density", "program": "our DFT code", "known_error": "In our tests on over 100 crystals, our DFT code's and VASP's mean charges of an element differed by 0.01 e in the median, and by about 0.3 e at most, in perchlorates, where our DFT code's match a calculation with all the electrons."}, "notes": ["Sites are numbered by element in the order of the structure's list, and are given only where an element's atoms differ by 0.05 e or more.", "A Bader charge is not an oxidation state: in a salt it's usually smaller, and in an alloy it also counts how the atoms share the space.", "Our own script averages the atoms' charges, and gives any maximum of the density on a bond between two like atoms of a non-metal or metalloid to those atoms.", "Electrons between the atoms, as in an electride, count as an atom's unless the density has a maximum there.", "The remaining notes are on the crystal's structure and ground state.", "r²SCAN puts the magnetic metals Cr, Fe and Co too low in energy beside many of their compounds, so one that has been made can seem unstable, most of all where that element is among its competing phases.", "r²SCAN can give a metal moments that are too large, or that the real one lacks, and can choose the wrong order."], "caution": "The crystal's structure or ground state is in some doubt; see the notes after the results.", "structure": {"cell": {"a": 11.01, "b": 3.666, "c": 8.132, "beta": 117.01}, "sites": [["Co", "4i", 0.3315, 0, 0.0003], ["Ni", "2a", 0, 0, 0], ["Ni", "4i", 0.0842, 0, 0.7539], ["Ni", "4i", 0.1658, 0, 0.499], ["Rh", "2d", 0, 0.5, 0.5], ["Rh", "4i", 0.2489, 0, 0.2415], ["Rh", "4i", 0.4201, 0, 0.7556]], "relaxed_in": "r²SCAN", "starting_structure": "a calculated one from the Alexandria database"}, "values": {"mean_charges_e": {"Co": 0.33, "Ni": 0.13, "Rh": -0.26}, "charges_of_unlike_sites_e": {"Ni1": 0.1, "Ni2": 0.1, "Ni3": 0.17, "Rh1": -0.19, "Rh2": -0.29, "Rh3": -0.27}, "mean_basin_volumes_Å3": {"Co": 10.4, "Ni": 10.6, "Rh": 14.5}}, "ground_state": {"method": "r²SCAN", "program": "our DFT code", "energy_above_hull_meV_per_atom": 28, "magnetic_order": "ferromagnetic"}, "notes_on_the_results": {"notes": ["The remaining notes are on the crystal's structure and ground state.", "The ground state leaves out spin–orbit coupling, which is strong on Rh, and can change or remove the moments, and with them the order and any gap."]}, "run_times": {"this_property": ["Our DFT code, r²SCAN single point with Bader charges (12 atoms, 735 k-points, spin-polarised): 98 s on 16 vCPUs (Intel Xeon)."]}}